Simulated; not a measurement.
{"formula": "Sr2AgZn", "space_group": "P4/mmm", "property": "electric field gradients and quadrupole couplings", "method": {"name": "r²SCAN", "program": "dft", "known_error": "In our tests on 74 crystals, 83 quadrupole couplings of various elements lay typically 10% from the measured ones, and within 25% four times in five, though small ones can be far off."}, "notes": ["The gradients are for atoms at rest. Vzz is the tensor's principal value of largest size. A coupling is the size of eQVzz/h, for the isotope's tabulated quadrupole moment Q (Stone, IAEA, INDC(NDS)-0833, 2021)."], "caution": "Some of these results are doubtful; see the notes after them.", "structure": {"cell": {"a": 3.891, "c": 7.784}, "sites": [["Sr", "2g", 0, 0, 0.2531], ["Ag", "1c", 0.5, 0.5, 0], ["Zn", "1d", 0.5, 0.5, 0.5]], "relaxed_in": "r²SCAN", "starting_structure": "a calculated one from the Alexandria database"}, "values": {"sites": {"Sr": {"Vzz_1e21_V_per_m2": 0.2, "asymmetry": 0.0, "isotope": "87Sr", "quadrupole_coupling_size_MHz": 1.51, "highest_NQR_line_MHz": 0.251}, "Ag": {"Vzz_1e21_V_per_m2": -2.78, "asymmetry": 0.0}, "Zn": {"Vzz_1e21_V_per_m2": 0.93, "asymmetry": 0.0, "Vzz_axis": "along c", "isotope": "67Zn", "quadrupole_coupling_size_MHz": 2.75, "highest_NQR_line_MHz": 0.824}}}, "ground_state": {"method": "r²SCAN", "program": "dft", "energy_above_hull_meV_per_atom": 54, "magnetic_order": "none"}, "notes_on_the_results": {"notes": ["At Zn, a coarser mesh of k-points changes the gradient by 6%.", "At Sr and Ag, a coarser mesh of k-points may change the gradient by up to a quarter, or by 0.04 × 10²¹ V/m² where it is small.", "The remaining notes are on the crystal's structure and ground state.", "Another structure of this formula, one from OQMD in space group Amm2, lies 50 meV per atom below the crystal."]}, "run_times": {"this_property": ["r²SCAN single point with electric field gradients (4 atoms, 8,000 k-points): 19 s on 16 vCPUs (Intel Xeon).", "r²SCAN single point with electric field gradients (4 atoms, 3,388 k-points): 15 s on 4 vCPUs (AMD EPYC).", "Together these used 6.1 vCPU-minutes."]}}